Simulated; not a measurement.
{"formula": "CoPdPt", "space_group": "Cmcm", "property": "magnetocrystalline anisotropy and orbital moments", "method": {"name": "r²SCAN with spin–orbit coupling, in the projected form, by second variation, summed by tetrahedra", "program": "dft", "known_error": "On 20 ferromagnetic metals in our tests, given their measured structures and orders, it had the measured easy direction for 16 and the anisotropy constant within a factor of two for 10, but another order can reverse its sign. r²SCAN has no unique form for spins that can tilt. On 60 random magnets with small cells, in the DFT code but with smearing, older PAW data and coarser k-meshes, the spin–orbit part in its multicollinear form, which we trust less, differed from the projected form's by a median of 21%, and had the other sign for 6. In the projected form, second variation came within 10% of self-consistent runs for 56 of the 58 of those that had both."}, "notes": ["The anisotropy field is 2K/M, the magnetic hardness is √(K/μ₀M²), and the bound on the energy product is for a coercivity as large as that field.", "With so heavy an element, second variation can be a third off a self-consistent result.", "The anisotropy is for 0 K, and includes the dipolar energy. We haven't tested the orbital moments against measurements.", "The remaining notes are on the crystal's structure and ground state.", "r²SCAN can give a metal moments that are too large, or that the real one lacks, and can choose the wrong order."], "values": {"anisotropy_constant_MJ_per_m3": 3.83, "anisotropy_energy_meV_per_magnetic_atom": 1.0, "easy_axis": "c", "hard_axis": "a", "direction_is_clear_of_the_k_point_error": true, "anisotropy_field_T": 12, "magnetic_hardness_parameter": 2.77, "bound_on_the_energy_product_kJ_per_m3": 125, "spin_magnetisation_T": 0.79, "orbital_moments_μB": {"spins along c": {"Co": 0.039, "Pd": 0.024, "Pt": 0.117}, "spins along b": {"Co": 0.055, "Pd": 0.021, "Pt": 0.101}}}, "structure": {"cell": {"a": 2.701, "b": 15.324, "c": 4.022}, "sites": [["Co", "4c", 0, 0.0412, 0.25], ["Pd", "4c", 0, 0.2051, 0.25], ["Pt", "4c", 0, 0.3927, 0.25]], "relaxed_in": "r²SCAN", "starting_structure": "a calculated one from the Alexandria database"}, "ground_state": {"method": "r²SCAN", "program": "dft", "energy_above_hull_meV_per_atom": 0, "magnetic_order": "ferromagnetic"}, "notes_on_the_results": {"notes": ["Spin–orbit coupling is added to the collinear state by second variation. In r²SCAN the spin moments within atomic spheres are Co 2.25, Pd 0.27, Pt 0.45 μB. The magnetic atoms are taken to be those of Co.", "The easiest direction is c. Spins along b cost 1.00 meV per magnetic atom more, and along a, the hardest, 3.05. The barrier between the first two is K = 3.83 MJ/m³, to within about 0.12 from the k-points and how they are summed.", "In meV per magnetic atom, the energy along b less that along c is made of +0.95 from spin–orbit coupling in second variation with smearing, +0.00 from removing the smearing and +0.04 from the dipolar fields between the atoms (without a sample's shape). Half the change in each element's spin–orbit energy is Co −0.27, Pd −0.11, Pt +1.21. That splits what two elements cause together equally between them, and would add up to the first part if second order were exact.", "Orbital moments are means over a site's atoms, projected on orthogonalised (Löwdin) atomic orbitals, in second variation, and positive where parallel to the atom's spin.", "The dipolar part is summed over the spin density of the run without spin–orbit coupling. It leaves out each atom's field on itself, taking an atom to be all the points that lie nearest to it.", "In its projected form, r²SCAN sees the spin density only along the direction that is being tested, so a tilt of the spins away from that direction has no exchange field.", "The finest k-mesh has 18,225 points. The directions' energies are summed on it by tetrahedra, which have no smearing but converge more slowly with the k-mesh. The density, the spin and orbital moments and the elements' shares have a Gaussian smearing of 0.1 eV. The PAW data and the cutoff, of 627 eV, are the defaults of the DFT code."]}, "run_times": {"this_property": ["r²SCAN single point (6 atoms, 675 k-points, spin-polarised): 26 s on 4 vCPUs (Intel Xeon).", "NumPy and SciPy, dipolar sum over the spin density: 2 s on 4 vCPUs (Intel Xeon).", "r²SCAN single point with force-theorem magnetic anisotropy, continued from the converged state, 2 runs (6 atoms, 675 k-points, spin-polarised): 4.2 min (5,400-point k-mesh for the non-self-consistent bands) and 9.4 min (18,225-point k-mesh for the non-self-consistent bands) on 4 vCPUs (Intel Xeon).", "Together these used 56 vCPU-minutes."]}}